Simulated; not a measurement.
{"formula": "HoTaO4", "space_group": "P2/c", "property": "elastic stiffness", "method": {"name": "r²SCAN, from the stresses under strains of about 1% with the atoms relaxed, at 0 K", "program": "our DFT code", "known_error": "In our tests of r²SCAN on semiconductors and insulators without moments, the bulk modulus was typically 6% from the measured one (167 crystals), and the shear modulus 4%, mostly too high (57)."}, "notes": ["The constants are the independent ones, in Voigt's notation, with x along a and y in the plane of a and b.", "The first three moduli are a polycrystal's, as Hill's means of Reuss's and Voigt's bounds, and they give the sound speeds and the Debye temperature. The hydrostatic bulk modulus is a single crystal's, in the limit of zero pressure. The minimum conductivity is Cahill's estimate of what vibrations alone would carry in the same solid fully disordered, at high temperature, and isn't the crystal's.", "An elastically stable crystal can still have unstable vibrations.", "With 4f held in the core, any softening from those electrons' order or their response to a strain is left out. In our tests on 19 such crystals of trivalent lanthanides, eight of them elements, the bulk modulus was typically 4% from the measured one.", "The values leave out spin–orbit coupling.", "The remaining notes are on the crystal's structure and ground state.", "Ho is calculated as trivalent, with its 4f electrons held in the core, so their moment and levels are left out. Its PAW file is pslibrary's, regenerated with an added f projector that was set by agreement with VASP.", "The gap in r²SCAN is usually too narrow, but the 4f levels that are left out, above all Pr's and Tb's, can really lie inside a wide gap, and make the real one narrower still.", "The ground state's values with spin–orbit coupling are our DFT code's without it, plus the changes that VASP finds in r²SCAN, since our DFT code can't add it with our PAW files that hold 4f electrons in the core."], "structure": {"cell": {"a": 5.092, "b": 5.421, "c": 5.284, "beta": 96.42}, "sites": [["Ho", "2e", 0, 0.2347, 0.25], ["Ta", "2f", 0.5, 0.6968, 0.25], ["O", "4g", 0.2502, 0.0811, 0.5975], ["O", "4g", 0.2663, 0.4378, 0.9907]], "relaxed_in": "r²SCAN", "starting_structure": "a calculated one from the Materials Project"}, "values": {"bulk_modulus_GPa": 164, "shear_modulus_GPa": 78.8, "young_modulus_GPa": 204, "poisson_ratio": 0.29, "elastically_stable": true, "elastic_constants_GPa": {"C11": 336, "C12": 97.1, "C13": 131, "C22": 205, "C23": 99.7, "C33": 340, "C44": 64.9, "C55": 78.1, "C66": 76.9, "C15": 19.8, "C25": -7.0, "C35": 13.8, "C46": -3.8}, "density_g_per_cm3": 9.39, "hydrostatic_bulk_modulus_GPa": 158, "bulk_modulus_bounds_GPa": [158, 171], "shear_modulus_bounds_GPa": [76.8, 80.8], "universal_anisotropy_index": 0.34, "bulk_over_shear_modulus": 2.08, "young_moduli_along_x_y_z_GPa": [262, 161, 266], "linear_compressibilities_along_x_y_z_per_TPa": [1.44, 3.52, 1.37], "longitudinal_sound_speed_km_per_s": 5.36, "transverse_sound_speed_km_per_s": 2.9, "mean_sound_speed_km_per_s": 3.23, "debye_temperature_K": 420, "minimum_lattice_thermal_conductivity_W_per_m_K": 1.2}, "ground_state": {"method": "r²SCAN", "program": "our DFT code", "energy_above_hull_meV_per_atom": 0, "magnetic_order_without_4f_moments": "none"}, "run_times": {"this_property": ["Our DFT code, r²SCAN relaxation in a fixed cell for the elastic constants, 9 runs (12 atoms, 126 k-points): from 11 s to 16 s (both of those: 6 steps) on 16 vCPUs (AMD EPYC), summing to 1.9 min."]}}